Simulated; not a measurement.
{"formula": "K3Rh(C2O4)2Cl2·4H2O", "space_group": "C2/m", "property": "electric field gradients and quadrupole couplings", "method": {"name": "r²SCAN", "program": "dft", "known_error": "In our tests on 74 crystals, 83 quadrupole couplings of various elements lay typically 10% from the measured ones, and within 25% four times in five, though small ones can be far off."}, "notes": ["The gradients are for atoms at rest. Vzz is the tensor's principal value of largest size. A coupling is the size of eQVzz/h, for the isotope's tabulated quadrupole moment Q (Stone, IAEA, INDC(NDS)-0833, 2021). A site's number counts its element's sites in the structure's order.", "Our tests had no ²H. Where water or a CH₃, NH₃ or NH₄ group turns, a measured coupling is an average, and can be far smaller.", "The remaining notes are on the crystal's structure and ground state.", "In our tests on compounds of Rh, Ir, Pd, Pt or Au with oxygen or a halogen, the gap in r²SCAN was typically 30 to 50% narrower than HSE06's, which may itself be too wide."], "values": {"sites": {"K1": {"Vzz_1e21_V_per_m2": -3.09, "asymmetry": 0.33, "isotope": "39K", "quadrupole_coupling_size_MHz": 4.5, "highest_NQR_line_MHz": 2.29}, "K2": {"Vzz_1e21_V_per_m2": -1.42, "asymmetry": 0.03, "isotope": "39K", "quadrupole_coupling_size_MHz": 2.07, "highest_NQR_line_MHz": 1.04}, "Rh": {"Vzz_1e21_V_per_m2": -5.39, "asymmetry": 0.03}, "H1": {"Vzz_1e21_V_per_m2": 3.82, "asymmetry": 0.13, "isotope": "2H", "quadrupole_coupling_size_MHz": 0.264, "highest_NQR_line_MHz": 0.207}, "H2": {"Vzz_1e21_V_per_m2": 4.12, "asymmetry": 0.12, "isotope": "2H", "quadrupole_coupling_size_MHz": 0.285, "highest_NQR_line_MHz": 0.222}, "C": {"Vzz_1e21_V_per_m2": 3.48, "asymmetry": 0.55}, "O1": {"Vzz_1e21_V_per_m2": -15.1, "asymmetry": 0.79, "isotope": "17O", "quadrupole_coupling_size_MHz": 9.38, "highest_NQR_line_MHz": 2.57}, "O2": {"Vzz_1e21_V_per_m2": 10.1, "asymmetry": 0.31, "isotope": "17O", "quadrupole_coupling_size_MHz": 6.28, "highest_NQR_line_MHz": 1.85}, "O3": {"Vzz_1e21_V_per_m2": -14.3, "asymmetry": 0.11, "isotope": "17O", "quadrupole_coupling_size_MHz": 8.84, "highest_NQR_line_MHz": 2.65}, "Cl": {"Vzz_1e21_V_per_m2": 16.5, "asymmetry": 0.11, "Vzz_axis": "towards a neighbouring Rh", "isotope": "35Cl", "quadrupole_coupling_size_MHz": 32.5, "highest_NQR_line_MHz": 16.3}}}, "structure": {"cell": {"a": 11.627, "b": 11.736, "c": 6.251, "beta": 116.91}, "sites": [["K", "2a", 0, 0, 0], ["K", "4h", 0, 0.2673, 0.5], ["Rh", "2b", 0, 0.5, 0], ["H", "8j", 0.131, 0.2454, 0.0864], ["H", "8j", 0.2127, 0.1586, 0.0316], ["C", "8j", 0.2307, 0.434, 0.392], ["O", "8j", 0.1281, 0.1934, 0.9629], ["O", "8j", 0.1234, 0.387, 0.2414], ["O", "8j", 0.1735, 0.1182, 0.4692], ["Cl", "4i", 0.364, 0, 0.1868]], "relaxed_in": "r²SCAN", "starting_structure": "a calculated one from the Materials Project"}, "ground_state": {"method": "r²SCAN", "program": "dft", "energy_above_hull_meV_per_atom": 53, "magnetic_order": "none"}, "notes_on_the_results": {"notes": ["By Löwdin's projections, Cl's p orbital along the axis of Vzz holds 1.65 electrons, and the two across it 1.94 each on average. These counts move charge from anions to cations, so they compare only between sites with like neighbours, and to about 0.03 electron. In our tests such counts followed large changes of a gradient, but not always those of about 10%."]}, "run_times": {"this_property": ["r²SCAN single point with electric field gradients (30 atoms, 120 k-points): 12 s on 16 vCPUs (AMD EPYC).", "r²SCAN single point (30 atoms, 120 k-points): 14 s on 16 vCPUs (AMD EPYC).", "Together these used 6.9 vCPU-minutes."]}}